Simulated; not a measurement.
{"formula": "Ba6Pd2Au", "space_group": "C2/m", "property": "Bader charges", "method": {"name": "r²SCAN+rVV10, with Bader's analysis of the density", "program": "our DFT code", "known_error": "In our tests on over 100 crystals, our DFT code's and VASP's mean charges of an element differed by 0.01 e in the median, and by about 0.3 e at most, in perchlorates, where our DFT code's match a calculation with all the electrons."}, "notes": ["A Bader charge is not an oxidation state: in a salt it's usually smaller, and in an alloy it also counts how the atoms share the space.", "Our own script averages the atoms' charges, and gives any maximum of the density on a bond between two like atoms of a non-metal or metalloid to those atoms.", "The values leave out spin–orbit coupling."], "caution": "Some of these results are doubtful; see the notes after them.", "values": {"mean_charges_e": null}, "structure": {"cell": {"a": 19.842, "b": 4.619, "c": 9.064, "beta": 101.12}, "sites": [["Ba", "4i", 0.1662, 0, 0.0972], ["Ba", "4i", 0.1706, 0, 0.5748], ["Ba", "4i", 0.4944, 0, 0.7482], ["Pd", "4i", 0.3334, 0, 0.6657], ["Au", "2a", 0, 0, 0]], "relaxed_in": "r²SCAN+rVV10", "starting_structure": "a calculated one from the Alexandria database"}, "ground_state": {"method": "r²SCAN+rVV10", "program": "our DFT code", "energy_above_hull_meV_per_atom": 8, "magnetic_order": "ferromagnetic", "kind_of_order_is_decided_in_this_method": false}, "notes_on_the_results": {"notes": ["A run for this analysis departs from the ground state's: a moment differs by 0.59 μB. So one of the two isn't converged, or they are in different states. For that reason its figures, which follow, don't count as the crystal's values.", "Bader charges, in e, as each element's mean: Ba +0.82, Pd −1.66 and Au −1.58.", "The atoms' regions have mean volumes, in Å³, of: Ba 45.5, Pd 43.6 and Au 47.1.", "The remaining notes are on the crystal's structure and ground state.", "The magnetic order is undecided, since no order with opposed spins was tried. DFT often gives a metal weak moments that the real one lacks, so this one's may not be real."]}, "run_times": {"this_property": ["Our DFT code, r²SCAN+rVV10 single point with Bader charges (9 atoms, 240 k-points, spin-polarised): 2.0 min on 16 vCPUs (AMD EPYC)."]}}